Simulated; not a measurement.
{"material": "P6₃/mmc Ti₃AlC₂(0001) on Fd-3m LaMg₂(111)", "family": "joints between two conductors", "design": {"substrate": "LaMg2", "film": "Ti3AlC2", "fit": 1}, "method": "One abrupt interface between two stoichiometric slabs in vacuum, at 0 K, with the film strained to the substrate. Indices are on the axes of each space group's standard setting. Each crystal was relaxed beforehand in r²SCAN+rVV10 in VASP. The learned potential PET-MAD ranked its faces and endings, and with D3 chose the arrangement, and but for magnetic metals and some other magnets set the film's thinning and inner displacements and each slab's far face, which DFT holds as they are. r²SCAN+rVV10 in our DFT code (PAW, 480 eV, dipole correction) relaxed up to 6 Å on each side of the interface, and the same atoms of each slab alone, for up to three pairs of endings. The values are those of the pair with the highest work of separation less the cost of its two cuts, which is the potential's less what the bare slabs gain in DFT.", "check_against_measurements": {"summary": "The works were compared with published values for 30 pairs. The 6 pairs of solid elements, whose values rest on estimated surface energies, were 0.27 J/m² off (root mean square), but the 24 of a metal on a carbide, nitride or boride, mostly measured as liquid drops and then raised by 28% (the median by which the solid metals' calculated surface energies exceed their liquids' measured surface tensions), were 1.3 J/m² too high on average, and their differences hardly beat predicting none (1.15 against 1.26 J/m²). The work functions of 41 faces, nearly all of elements, were 0.31 eV off, and 0.11 eV too low on average. Works between other compounds, and the distance, are unchecked. About a fifth of the library was added after this comparison: most of its magnets, ordered alloys and semimetals, every crystal of over 24 atoms, and those with Pr, Nd or a noble gas.", "properties": {"work of separation": {"bar": "missed, with an error in a change of 1.18 J/m², against a bar of 0.45 and 1.44 for predicting no change", "least_change_taken_as_resolved": "1.45 J/m²"}, "contact potential": {"bar": "missed, with an error in a change of 0.41 eV, against a bar of 0.30 and 0.82 for predicting no change", "least_change_taken_as_resolved": "0.45 eV"}}}, "warnings": ["Nothing tests how far the two crystals would react in time, or whether this interface could be grown. Other faces, endings or oxygen contents can give very different values."], "substrate": {"formula": "LaMg2", "space_group": "Fd-3m", "lattice_lengths_A": [8.759, 8.759, 8.759], "face": "(111)", "cells_in_the_ending": 1, "outer_planes_before_relaxing": "Mg₃, La at 1.9 Å, Mg at 2.5 Å", "on_the_relaxed_bare_face": "each element's outermost atom lies at a depth of 0.0 Å for Mg and 1.9 Å for La", "bare_work_function_eV": 3.84}, "film": {"formula": "Ti3AlC2", "space_group": "P6_3/mmc", "lattice_lengths_A": [3.067, 3.067, 18.604], "face": "(0001)", "cells_in_the_ending": 1, "outer_planes_before_relaxing": "Ti, C at 1.1 Å, Ti at 2.4 Å", "on_the_relaxed_bare_face": "each element's outermost atom lies at a depth of 0.0 Å for Ti, 1.0 Å for C and 6.9 Å for Al", "note": "The lattice lengths are the unstrained crystal's, and the bare levels the strained film's.", "bare_work_function_eV": 4.77}, "fit": "4 cells of Ti₃AlC₂(0001) on 1 of LaMg₂(111), with [2-1-10] along [10-1], in 33.2 Å² and 66 atoms; the film is strained by +1.0% and +1.0% in the plane and −0.5% along its normal", "values": {"work_of_separation_J_per_m2": 2.65, "shortest_distance_across_A": 3.04, "contact_potential_eV": 0.93}, "standard_errors": {}, "definitions": {"work_of_separation_J_per_m2": "The energy to part the interface into two relaxed slabs, with the film still strained.", "shortest_distance_across_A": "The shortest distance between an atom of the substrate and one of the film.", "contact_potential_eV": "The film's work function less the substrate's, on the bare faces that join."}, "search": ["the learned potential PET-MAD, with D3's dispersion, relaxed 64 placings of 4 pairs of endings, and has a work of separation of 2.96 J/m² for this one", "LaMg₂ ends, before relaxing and in one cell of its face, in Mg₃, La at 1.9 Å, Mg at 2.5 Å", "Ti₃AlC₂ ends, before relaxing and in one cell of its face, in Ti, C at 1.1 Å, Ti at 2.4 Å"], "other_endings": ["in the same DFT with LaMg₂ ending in La, Mg at 0.6 Å, La at 1.3 Å, which ranks 0.09 J/m² behind: contact potential +1.66 eV and work of separation 2.57 J/m², with a bare work function of 3.12 eV for LaMg₂ and Ti–La nearest across (its joined cell's furthest atom, of La, moved 0.38 Å)", "in the same DFT with Ti₃AlC₂ ending in Al, Ti at 2.3 Å, which ranks 0.37 J/m² behind: contact potential +0.55 eV and work of separation 2.29 J/m², with a bare work function of 4.39 eV for Ti₃AlC₂ and Al–Mg nearest across (its joined cell's furthest atom, of La, moved 0.29 Å)"], "bonding": "shortest distance across 3.04 Å (Ti–Mg, the film's atom first); contacts within 1.17 times their covalent radii and 0.7 Å of both atoms' shortest: Ti–Mg 27.1 per nm² at 3.04–3.09 Å", "structure": {"cell_A": [[6.193, 0.0, 0.0], [-3.097, 5.364, 0.0], [0.0, 0.0, 44.8]], "symbols": "La Mg La Mg Mg Mg La Mg La Mg Mg Mg La Mg La Mg Mg Mg Al Ti C Ti C Ti Al Ti C Ti C Ti Al Ti C Ti C Ti Al Ti C Ti C Ti Al Ti C Ti C Ti Al Ti C Ti C Ti Al Ti C Ti C Ti Al Ti C Ti C Ti", "substrate_atoms": 18, "positions_from_the_learned_potential_A": [[3.09, 5.35, 6.72], [-0.01, 3.57, 7.05], [3.1, 1.79, 7.82], [-1.55, 4.47, 9.66], [1.55, 4.47, 9.66], [0.0, 1.79, 9.66], [3.1, 1.79, 11.54], [0.0, 0.0, 12.17], [0.0, 3.58, 12.81], [4.65, 0.89, 14.7], [1.55, 0.89, 14.7], [3.1, 3.58, 14.7], [-0.0, 3.58, 16.41], [3.1, 1.79, 17.11], [3.09, 5.36, 18.05], [1.52, 2.69, 19.49], [4.64, 2.68, 19.49], [-0.01, 5.35, 19.49], [3.08, 5.36, 38.08], [-1.57, 4.47, 35.85], [3.08, 3.57, 34.77], [3.08, 5.36, 33.5], [-1.57, 4.47, 32.21], [3.08, 3.57, 31.15], [3.08, 5.36, 28.87], [3.08, 3.57, 26.6], [-1.56, 4.47, 25.54], [3.08, 5.36, 24.25], [3.08, 3.58, 22.97], [-1.58, 4.48, 21.92], [-0.01, 5.36, 38.08], [1.53, 4.47, 35.85], [-0.02, 3.57, 34.77], [-0.02, 5.36, 33.5], [1.53, 4.47, 32.21], [-0.02, 3.57, 31.15], [-0.02, 5.36, 28.87], [-0.02, 3.57, 26.6], [1.53, 4.47, 25.54], [-0.02, 5.36, 24.25], [-0.02, 3.57, 22.93], [1.55, 4.48, 21.92], [4.63, 2.68, 38.08], [-0.02, 1.79, 35.85], [4.63, 0.89, 34.77], [4.63, 2.68, 33.5], [-0.02, 1.79, 32.21], [4.63, 0.89, 31.15], [4.63, 2.68, 28.87], [4.63, 0.89, 26.6], [-0.02, 1.79, 25.54], [4.63, 2.68, 24.25], [4.63, 0.89, 22.97], [-0.02, 1.77, 21.92], [1.54, 2.68, 38.08], [3.08, 1.79, 35.85], [1.53, 0.89, 34.77], [1.53, 2.68, 33.5], [3.08, 1.79, 32.21], [1.53, 0.89, 31.15], [1.53, 2.68, 28.87], [1.53, 0.89, 26.6], [3.08, 1.79, 25.54], [1.53, 2.68, 24.26], [1.53, 0.89, 22.97], [3.08, 1.79, 21.95]], "relaxed_positions_A": [[3.09, 5.35, 6.72], [-0.01, 3.57, 7.05], [3.1, 1.79, 7.82], [-1.55, 4.47, 9.66], [1.55, 4.47, 9.66], [0.0, 1.79, 9.66], [3.1, 1.79, 11.54], [0.0, 0.0, 12.17], [0.0, 3.58, 12.81], [4.65, 0.89, 14.7], [1.55, 0.89, 14.7], [3.1, 3.58, 14.7], [0.0, 3.57, 16.46], [3.1, 1.78, 17.17], [3.09, 5.36, 17.99], [1.52, 2.69, 19.61], [4.66, 2.69, 19.61], [-0.0, 5.34, 19.61], [3.08, 5.37, 38.26], [-1.57, 4.47, 36.03], [3.07, 3.58, 34.95], [3.07, 5.37, 33.68], [-1.57, 4.47, 32.39], [3.07, 3.58, 31.33], [3.07, 5.37, 29.05], [3.07, 3.58, 26.78], [-1.57, 4.48, 25.71], [3.07, 5.37, 24.43], [3.07, 3.59, 23.13], [-1.57, 4.47, 22.09], [-0.02, 5.37, 38.26], [1.52, 4.47, 36.03], [-0.02, 3.58, 34.95], [-0.02, 5.37, 33.68], [1.53, 4.47, 32.39], [-0.02, 3.58, 31.33], [-0.02, 5.37, 29.05], [-0.02, 3.58, 26.78], [1.52, 4.48, 25.71], [-0.02, 5.37, 24.43], [-0.02, 3.58, 23.14], [1.52, 4.47, 22.09], [4.63, 2.68, 38.26], [-0.02, 1.79, 36.03], [4.62, 0.9, 34.95], [4.62, 2.69, 33.68], [-0.02, 1.79, 32.39], [4.62, 0.9, 31.33], [4.62, 2.69, 29.05], [4.62, 0.9, 26.78], [-0.03, 1.79, 25.71], [4.62, 2.69, 24.43], [4.62, 0.9, 23.13], [-0.03, 1.8, 22.09], [1.53, 2.68, 38.26], [3.07, 1.79, 36.03], [1.52, 0.9, 34.95], [1.52, 2.69, 33.68], [3.07, 1.79, 32.39], [1.53, 0.9, 31.33], [1.53, 2.69, 29.05], [1.53, 0.9, 26.78], [3.07, 1.79, 25.71], [1.52, 2.69, 24.43], [1.52, 0.9, 23.13], [3.07, 1.79, 22.1]], "largest_force_eV_per_A": 0.029}, "run_times": ["structure search with the learned potential PET-MAD and D3 (66 atoms): 169 s on 16 vCPUs (AMD EPYC).", "r²SCAN+rVV10 relaxation of a slab in our DFT code, 7 runs (18 to 66 atoms): 25 to 287 s each on 16 vCPUs (AMD EPYC, Intel Xeon).", "r²SCAN+rVV10 single point of a slab in our DFT code, 7 runs (18 to 66 atoms): 14 to 151 s each on 16 vCPUs (AMD EPYC, Intel Xeon)."]}